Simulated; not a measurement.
{"formula": "TiSnS4", "space_group": "P2/m", "property": "Bader charges", "method": {"name": "r²SCAN+rVV10, with Bader's analysis of the density", "program": "our DFT code", "known_error": "In our tests on over 100 crystals, our DFT code's and VASP's mean charges of an element differed by 0.01 e in the median, and by about 0.3 e at most, in perchlorates, where our DFT code's match a calculation with all the electrons."}, "notes": ["Sites are numbered by element in the order of the structure's list, and are given only where an element's atoms differ by 0.05 e or more.", "A Bader charge is not an oxidation state: in a salt it's usually smaller, and in an alloy it also counts how the atoms share the space.", "Our own script averages the atoms' charges, and gives any maximum of the density on a bond between two like atoms of a non-metal or metalloid to those atoms.", "Electrons between the atoms, as in an electride, count as an atom's unless the density has a maximum there.", "The values leave out spin–orbit coupling."], "caution": "The crystal's structure or ground state is in some doubt; see the notes after the results.", "structure": {"cell": {"a": 6.24, "b": 3.535, "c": 5.831, "beta": 88.96}, "sites": [["Ti", "1a", 0, 0, 0], ["Sn", "1e", 0.5, 0.5, 0], ["S", "2m", 0.3207, 0, 0.2468], ["S", "2n", 0.1543, 0.5, 0.7594]], "relaxed_in": "r²SCAN+rVV10", "starting_structure": "a calculated one from the Open Quantum Materials Database"}, "values": {"mean_charges_e": {"Ti": 1.9, "Sn": 1.71, "S": -0.9}, "charges_of_unlike_sites_e": {"S1": -0.86, "S2": -0.94}, "mean_basin_volumes_Å3": {"Ti": 8.9, "Sn": 14.1, "S": 26.4}}, "ground_state": {"method": "r²SCAN+rVV10", "program": "our DFT code", "energy_above_hull_meV_per_atom": 73, "magnetic_order": "none"}, "notes_on_the_results": {"notes": ["The remaining notes are on the crystal's structure and ground state.", "The crystal's relaxation moved far from the starting structure.", "The ground state's bands, in r²SCAN+rVV10, touch or overlap only slightly, and that functional can close a real gap."]}, "run_times": {"this_property": ["Our DFT code, r²SCAN+rVV10 single point with Bader charges (6 atoms, 672 k-points): 13 s on 16 vCPUs (Intel Xeon)."]}}